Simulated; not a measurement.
{"material": "amorphous SiO₂/largely crystalline HfO₂ with an oxide layer of 75% Sn and 25% Ga", "family": "dipole layers between amorphous silica and largely crystalline hafnia", "design": {"dopant": "Sn", "codopant": "Ga", "share": 25}, "added_cations_1e14_per_cm2": {"Ga": 1.81, "Sn": 5.44}, "method": "Learned potentials made this structure. NEP89 quenched the two films, and PET-MAD relaxed them, and then, with every mass set to 25 u, melted the middle of the stack at 5000 K, held it at 3200 K for 4.5 ps, cooled it to 1400 K in 9 ps and then to 100 K, and relaxed it. r²SCAN at 500 eV (PAW, Γ point, dipole correction) then relaxed it for up to 12 steps, towards 0.12 eV/Å. Atoms tagged 0 stayed where the potentials put them, and those tagged 2 moved as one body. The undoped stacks' and crystalline oxides' values were calculated beforehand in the DFT code, with the same PAW files. A threshold shift is the vacuum step of a blank, which is the same stack with a layer of HfO₂, less this stack's.", "check_against_measurements": "This method missed its check: for six elements, differences between mean shifts were 0.32 V off, where 0.25 was allowed and predicting no change gives 0.44. That supports a large change's direction, and not its size. The other quantities are unchecked. No measured shift was compared for Ga. No measured shift was compared for Sn.", "limits": "There is no silicon channel, gate metal or fixed charge, and the layer was put at the interface by hand. The potentials have no explicit long-range electrostatics. PET-MAD's energies favour large dipoles more than r²SCAN's do, so it probably exaggerates differences between layers. The slab's free faces can set its gap. The melt's height is fixed by an assumed volume for each oxide, which the added thickness mostly repeats.", "note": "This is one small glass. Its step scatters from glass to glass by 0.6 to 1.2 V, depending on the layer, so only the mean of many is a prediction. A state's shares are as the DFT code divides it among the atoms, and another division would give other shares.", "zero_of_the_shifts": "The blank only adds HfO₂ to HfO₂, which should shift nothing, yet its vacuum step lies 0.26 ± 0.05 V from that of the stack with no layer, for an unknown cause. So the zero of these shifts is unsure by about that much, and those from the blank were mostly more negative than the measured ones.", "threshold_shift_of_all_cells_V": {"mean": 0.114, "standard_error": 0.069, "cells": 120, "mean_from_the_stack_with_no_layer": 0.375}, "r2SCAN": {"vacuum_step_hafnia_less_silica_eV": 0.186, "slab_gap_eV": 0.688, "highest_filled_state_shares": {"Si": 0.0, "O": 0.96, "Hf": 0.04, "Sn": 0.0, "Ga": 0.0}, "lowest_empty_state_shares": {"Si": 0.04, "O": 0.54, "Hf": 0.0, "Sn": 0.42, "Ga": 0.01}, "threshold_shift_V": -1.148, "largest_force_left_eV_per_angstrom": 0.42, "dopants": {"Ga": {"effective_coordination_number": 4.13, "oxygen_bond_angstrom": 1.877, "share_of_its_oxygens_on_Si": 0.33, "share_of_its_oxygens_on_Hf": 0.56}, "Sn": {"effective_coordination_number": 5.01, "oxygen_bond_angstrom": 2.026, "share_of_its_oxygens_on_Si": 0.42, "share_of_its_oxygens_on_Hf": 0.5}}, "Si_O_Si_bridges": 40, "oxygens_on_one_Si": 16, "O_O_bonds": 0}, "structure_from_the_learned_potentials": {"cell_angstrom": [10.5, 10.5, 29.0], "elements": "Si O Si O O Si Si O Si O O O O Si O Si O O O O Si O Si O O Si Si Si O O O O Si O O Si O O O Si O O O Si O Si O O O O O O O Si Si O O O O O O O Si Si Si O Si O O Si O O Hf Hf Hf Hf Hf O O O Hf Hf O Hf Hf O O O O O O Hf O O O O O O Hf Hf O Hf O O O O O O Hf O O O Hf O Hf O Hf Hf O O O O O Hf O Hf O O O O O Hf Hf O Hf Hf O O O O O O O O Sn O O Ga Sn Sn O O O Ga O Sn Sn O O Sn O O O O O O O", "tags": "11110010100100000000010111100001010100101010001010110011000111111111001122212222211122112112121211111212111212122212112122121212122112212111212211111111111111111111111", "positions_angstrom": [[6.899, 4.748, 8.987], [5.865, 2.194, 11.349], [0.624, 0.497, 11.896], [9.631, 10.404, 12.158], [0.617, 8.298, 5.668], [5.634, 7.336, 8.348], [6.257, 3.752, 11.15], [6.863, 6.361, 8.798], [8.312, 9.803, 11.445], [8.092, 10.269, 7.744], [0.619, 5.64, 5.804], [5.027, 7.978, 9.686], [3.835, 1.949, 5.178], [0.667, 4.243, 6.634], [4.625, 6.351, 7.522], [8.202, 0.136, 6.15], [4.425, 3.103, 7.419], [7.179, 9.641, 5.338], [0.771, 4.534, 8.232], [8.822, 2.155, 8.378], [4.677, 1.736, 8.258], [5.483, 4.344, 9.784], [8.435, 2.931, 7.012], [2.796, 9.303, 9.345], [6.199, 4.467, 12.612], [1.964, 3.651, 16.087], [4.422, 1.414, 11.11], [1.352, 7.004, 6.264], [7.817, 1.752, 6.027], [5.42, 7.312, 5.176], [9.778, 3.491, 6.312], [0.427, 8.566, 10.026], [3.579, 0.453, 5.821], [3.706, 4.651, 13.101], [2.006, 3.444, 6.201], [3.942, 8.92, 10.417], [9.753, 10.49, 5.669], [1.272, 7.04, 7.897], [3.368, 8.066, 11.714], [5.799, 8.831, 5.742], [4.601, 10.294, 10.966], [2.869, 7.014, 5.715], [0.655, 2.036, 12.434], [7.788, 0.97, 8.793], [6.238, 1.427, 8.582], [0.658, 9.84, 6.166], [7.704, 4.124, 10.351], [2.009, 0.063, 5.611], [10.009, 6.221, 9.78], [0.725, 9.852, 7.775], [8.026, 0.347, 10.234], [7.017, 9.76, 12.36], [3.978, 0.544, 7.399], [3.627, 3.347, 6.023], [10.015, 7.508, 10.813], [0.969, 0.514, 10.276], [5.976, 8.555, 7.336], [4.214, 4.76, 5.424], [7.401, 4.099, 7.534], [0.372, 3.746, 16.346], [8.585, 8.247, 11.002], [3.892, 1.876, 9.645], [5.137, 4.559, 13.882], [0.968, 5.927, 9.067], [6.315, 9.927, 13.807], [2.447, 7.169, 13.95], [1.236, 9.726, 9.308], [5.248, 3.38, 15.045], [4.566, 9.791, 5.26], [4.319, 6.324, 5.92], [5.672, 3.104, 17.721], [2.136, 5.891, 10.179], [6.85, 4.38, 22.292], [9.438, 2.627, 23.39], [4.187, 9.63, 23.383], [9.216, 1.917, 17.941], [9.44, 9.627, 23.388], [8.291, 0.881, 23.816], [5.441, 6.128, 21.807], [2.72, 6.129, 22.003], [1.604, 4.38, 22.294], [2.41, 6.241, 19.628], [0.687, 1.911, 18.235], [5.981, 2.509, 19.663], [9.437, 6.126, 23.39], [5.482, 4.383, 23.767], [5.364, 9.683, 18.63], [1.87, 4.288, 20.127], [0.231, 7.882, 23.756], [2.902, 3.202, 17.398], [4.137, 1.546, 19.599], [1.604, 7.881, 22.287], [4.789, 0.743, 16.327], [8.29, 4.38, 23.818], [9.051, 4.074, 13.688], [0.23, 4.376, 23.764], [9.2, 5.569, 18.163], [6.402, 4.514, 20.146], [9.372, 7.344, 17.353], [6.36, 1.809, 16.027], [1.833, 0.599, 20.2], [6.853, 7.875, 22.288], [8.169, 6.34, 15.779], [2.717, 2.632, 22.007], [9.305, 8.361, 19.156], [4.001, 7.635, 19.979], [4.048, 5.296, 18.778], [0.192, 2.622, 21.808], [0.539, 9.484, 19.131], [7.972, 6.126, 21.996], [8.094, 2.996, 19.115], [5.438, 2.638, 21.807], [6.854, 0.88, 22.289], [2.717, 9.631, 21.995], [7.578, 9.606, 18.966], [5.48, 0.882, 23.755], [2.235, 2.456, 19.272], [3.873, 9.893, 19.974], [8.291, 7.873, 23.816], [9.368, 0.278, 19.103], [7.966, 2.632, 22.002], [3.04, 7.884, 23.814], [6.295, 5.731, 17.682], [4.188, 2.632, 23.393], [1.447, 7.986, 20.196], [1.601, 0.88, 22.289], [6.828, 0.789, 20.176], [3.04, 0.878, 23.814], [6.822, 7.927, 20.117], [0.189, 9.631, 21.803], [5.481, 7.88, 23.76], [1.873, 7.173, 16.066], [4.564, 4.628, 16.911], [3.04, 4.383, 23.824], [4.189, 6.131, 23.392], [5.602, 6.405, 19.67], [5.44, 9.626, 21.8], [1.718, 6.451, 17.893], [4.551, 7.6, 16.747], [8.174, 3.409, 16.504], [0.196, 6.125, 21.81], [2.267, 2.703, 14.847], [0.231, 0.875, 23.762], [7.963, 9.627, 22.006], [9.405, 4.779, 15.456], [1.626, 10.092, 12.738], [2.652, 9.118, 15.566], [7.734, 4.52, 18.087], [3.041, 9.077, 13.57], [4.119, 9.551, 16.939], [0.5, 8.619, 17.251], [6.904, 0.792, 14.448], [3.404, 1.85, 12.229], [2.439, 3.094, 13.097], [5.35, 5.765, 14.988], [2.127, 6.266, 12.17], [6.41, 7.221, 15.997], [0.096, 6.489, 15.669], [6.61, 8.604, 14.653], [9.979, 3.71, 11.985], [4.704, 10.059, 13.666], [7.554, 8.351, 17.313], [2.711, 9.661, 18.366], [1.28, 4.491, 12.571], [0.254, 7.054, 12.161], [7.602, 0.784, 17.333], [2.749, 5.13, 15.9]]}, "structure_after_r2SCAN": {"cell_angstrom": [10.5, 10.5, 29.0], "elements": "Si O Si O O Si Si O Si O O O O Si O Si O O O O Si O Si O O Si Si Si O O O O Si O O Si O O O Si O O O Si O Si O O O O O O O Si Si O O O O O O O Si Si Si O Si O O Si O O Hf Hf Hf Hf Hf O O O Hf Hf O Hf Hf O O O O O O Hf O O O O O O Hf Hf O Hf O O O O O O Hf O O O Hf O Hf O Hf Hf O O O O O Hf O Hf O O O O O Hf Hf O Hf Hf O O O O O O O O Sn O O Ga Sn Sn O O O Ga O Sn Sn O O Sn O O O O O O O", "tags": "11110010100100000000010111100001010100101010001010110011000111111111001122212222211122112112121211111212111212122212112122121212122112212111212211111111111111111111111", "positions_angstrom": [[6.989, 4.767, 8.979], [5.783, 2.24, 11.424], [0.234, 0.61, 11.75], [9.461, 10.17, 12.131], [0.617, 8.298, 5.668], [5.634, 7.336, 8.348], [6.23, 3.76, 11.17], [6.863, 6.361, 8.798], [8.092, 9.716, 11.427], [8.092, 10.269, 7.744], [0.619, 5.64, 5.804], [4.967, 7.977, 9.661], [3.835, 1.949, 5.178], [0.667, 4.243, 6.634], [4.625, 6.351, 7.522], [8.202, 0.136, 6.15], [4.425, 3.103, 7.419], [7.179, 9.641, 5.338], [0.771, 4.534, 8.232], [8.822, 2.155, 8.378], [4.677, 1.736, 8.258], [5.628, 4.273, 9.726], [8.435, 2.931, 7.012], [2.697, 9.342, 9.306], [5.998, 4.682, 12.46], [1.654, 3.916, 15.836], [4.329, 1.48, 11.081], [1.352, 7.004, 6.264], [7.817, 1.752, 6.027], [5.42, 7.312, 5.176], [9.778, 3.491, 6.312], [0.353, 8.495, 10.042], [3.579, 0.453, 5.821], [3.479, 4.96, 12.847], [2.006, 3.444, 6.201], [3.898, 9.001, 10.32], [9.753, 10.49, 5.669], [1.272, 7.04, 7.897], [3.252, 8.282, 11.645], [5.799, 8.831, 5.742], [4.605, 10.399, 10.706], [2.869, 7.014, 5.715], [-0.236, 2.158, 11.96], [7.788, 0.97, 8.793], [6.238, 1.427, 8.582], [0.658, 9.84, 6.166], [7.826, 4.127, 10.518], [2.009, 0.063, 5.611], [9.877, 6.18, 9.655], [0.725, 9.852, 7.775], [7.888, 0.338, 10.258], [6.847, 9.6, 12.432], [3.978, 0.544, 7.399], [3.627, 3.347, 6.023], [9.798, 7.479, 10.702], [0.702, 0.5, 10.174], [5.976, 8.555, 7.336], [4.214, 4.76, 5.424], [7.401, 4.099, 7.534], [0.054, 3.964, 16.023], [8.356, 8.207, 10.814], [3.882, 2.001, 9.609], [4.911, 4.874, 13.684], [0.909, 5.944, 9.035], [5.942, 10.273, 13.644], [2.119, 7.492, 13.745], [1.127, 9.695, 9.312], [4.916, 3.678, 14.786], [4.566, 9.791, 5.26], [4.319, 6.324, 5.92], [5.426, 3.435, 17.436], [2.036, 6.002, 10.178], [6.622, 4.619, 21.956], [9.21, 2.866, 23.054], [3.96, 9.868, 23.047], [8.982, 2.156, 17.584], [9.212, 9.866, 23.052], [8.063, 1.12, 23.48], [5.213, 6.367, 21.471], [2.492, 6.368, 21.666], [1.376, 4.619, 21.958], [2.111, 6.479, 19.341], [0.456, 2.118, 17.909], [5.698, 2.714, 19.365], [9.209, 6.365, 23.053], [5.254, 4.622, 23.43], [5.141, 9.906, 18.346], [1.603, 4.526, 19.796], [0.003, 8.121, 23.42], [2.613, 3.509, 17.136], [3.876, 1.818, 19.254], [1.376, 8.12, 21.95], [4.508, 1.063, 16.058], [8.062, 4.619, 23.482], [8.665, 4.46, 13.518], [0.003, 4.614, 23.428], [8.853, 5.75, 17.509], [6.221, 4.78, 19.737], [9.118, 7.69, 16.994], [6.098, 2.107, 15.783], [1.599, 0.794, 19.857], [6.625, 8.114, 21.952], [7.869, 6.81, 15.258], [2.489, 2.871, 21.67], [9.115, 8.568, 18.8], [3.738, 7.898, 19.711], [3.768, 5.564, 18.524], [-0.035, 2.861, 21.472], [0.333, 9.775, 18.787], [7.744, 6.365, 21.66], [7.911, 3.199, 18.812], [5.21, 2.877, 21.471], [6.626, 1.119, 21.952], [2.489, 9.87, 21.659], [7.327, 9.859, 18.698], [5.252, 1.12, 23.419], [1.972, 2.683, 18.987], [3.574, 10.044, 19.656], [8.063, 8.112, 23.48], [9.123, 0.5, 18.723], [7.738, 2.871, 21.665], [2.813, 8.123, 23.477], [6.038, 6.01, 17.369], [3.96, 2.87, 23.056], [1.24, 8.29, 19.847], [1.374, 1.119, 21.952], [6.592, 1.031, 19.84], [2.812, 1.117, 23.478], [6.607, 8.153, 19.775], [-0.038, 9.87, 21.466], [5.253, 8.119, 23.423], [1.594, 7.499, 15.862], [4.232, 4.945, 16.682], [2.812, 4.622, 23.487], [3.961, 6.37, 23.056], [5.333, 6.689, 19.369], [5.212, 9.865, 21.464], [1.341, 6.665, 17.629], [4.215, 7.732, 16.629], [7.825, 3.635, 16.165], [-0.032, 6.364, 21.473], [1.962, 2.915, 14.613], [0.003, 1.114, 23.426], [7.736, 9.866, 21.67], [9.038, 5.132, 15.391], [1.403, 10.582, 12.704], [2.518, 9.407, 15.291], [7.368, 4.721, 17.903], [2.827, 9.421, 13.348], [4.014, 9.776, 16.629], [0.258, 8.925, 16.842], [6.654, 1.122, 14.135], [3.176, 2.072, 11.992], [2.419, 3.329, 12.958], [5.071, 6.122, 14.684], [1.912, 6.396, 12.125], [6.102, 7.486, 15.81], [-0.154, 6.752, 15.38], [5.618, 9.18, 14.831], [9.685, 4.019, 11.982], [4.418, 10.586, 13.152], [7.31, 8.672, 16.99], [2.502, 9.879, 17.994], [1.08, 4.489, 12.276], [-0.102, 6.879, 12.068], [7.304, 1.064, 17.036], [2.437, 5.383, 15.59]]}, "run_times": ["melt and quench of 2 cells with the learned potential PET-MAD, 64 runs (167 atoms): 2,105 to 6,058 s each on 4 vCPUs (AMD EPYC, Intel Xeon).", "r²SCAN relaxation, 128 runs (167 atoms): 113 to 1,350 s each on 16 vCPUs (AMD EPYC, Intel Xeon).", "HSE06 single point, 4 runs (167 atoms): 551 to 1,048 s each on 16 vCPUs (Intel Xeon)."]}